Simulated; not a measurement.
{"formula": "MnRh8Pt2", "space_group": "C2/m", "property": "relaxed structure and formation energy", "method": {"name": "r²SCAN", "program": "dft", "known_error": "On magnetic metals in our tests, it missed measured formation enthalpies by 0.08 eV per atom and volumes by 2% on average. Its competing phases and elements may have used any of our builds. Put on one zero, their energies agreed within 0.13 meV per atom in nine of ten, but about one magnetic run in fifty ended in another state."}, "notes": ["A learned potential took the relaxation's first steps, and DFT finished it. No distortion of lower symmetry was looked for, except any that an order of spins or orbitals brings, so the crystal may be unstable against one.", "The values with spin–orbit coupling rest on a further run, with no atom moved and the spins started along c. All the others leave it out.", "The hull is built from a list of measured and predicted phases of these elements, in the same method. Most of those were relaxed by a learned potential and then loosely by DFT, which in a few left the potential's cell as it was.", "In our tests the cohesive energies of 22 transition metals missed by 0.4 eV per atom on average, and a compound carries its elements' errors in proportion.", "The states at the Fermi level are averaged over about 0.1 eV.", "A label such as Rh1 counts that element's sites, in the structure's order.", "The formation energy is relative to antiferromagnetic δ-Mn (lower in r²SCAN than its usual form), fcc Rh and fcc Pt.", "Our list of phases has no other structure of this formula, so none was compared.", "r²SCAN can give a metal moments that are too large, or that the real one lacks, and can choose the wrong order."], "caution": "Some of these results are doubtful; see the notes after them.", "values": {"formation_energy_eV_per_atom": -0.099, "energy_above_hull_meV_per_atom": 65, "cohesive_energy_eV_per_atom": 5.38, "band_gap_eV": 0.0, "states_at_fermi_level_per_eV_per_atom": 1.26, "unenhanced_sommerfeld_coefficient_mJ_per_K2_per_mol_of_atoms": 2.98, "density_g_per_cm3": 13.68, "volume_Å3_per_atom": 14.0, "magnetic_order": "antiferromagnetic", "kind_of_order_is_decided_in_this_method": false, "net_moment_μB_per_formula_unit": 0.0, "formation_energy_with_spin_orbit_eV_per_atom": -0.101, "band_gap_with_spin_orbit_eV": 0.0, "states_at_fermi_level_with_spin_orbit_per_eV_per_atom": 1.26, "dimensions_of_bonding": 3, "is_polar": false, "nearest_neighbours_Å": {"Rh–Rh": 2.65, "Mn–Rh": 2.67, "Rh–Pt": 2.69}, "neighbours": {"Mn": "12 Rh (2 at 2.67, 6 at 2.68 and 4 at 2.69 Å) [cuboctahedron]", "Rh1": "8 Rh at 2.65 to 2.73 Å, 1 Mn at 2.68 Å and 3 Pt (2 at 2.72 and 1 at 2.76 Å) [cuboctahedron]", "Rh2": "1 Mn at 2.67 Å, 8 Rh at 2.69 to 2.76 Å and 3 Pt (1 at 2.69 and 2 at 2.71 Å) [cuboctahedron]", "Rh3": "7 Rh at 2.65 to 2.76 Å, 2 Mn at 2.68 Å and 3 Pt at 2.74 Å [cuboctahedron]", "Rh4": "9 Rh at 2.65 to 2.72 Å, 2 Mn at 2.69 Å and 1 Pt at 2.71 Å [cuboctahedron]", "Pt": "10 Rh at 2.69 to 2.76 Å and 2 Pt at 2.74 Å [cuboctahedron]"}, "shortest_distances_of_other_pairs_Å": {"Mn–Mn": 3.83, "Mn–Pt": 3.83}, "lowest_mixture_of_other_formulas": [{"formula": "Rh", "share_of_atoms": 0.727}, {"formula": "Mn3Pt5", "space_group": "Cmmm", "share_of_atoms": 0.182, "formation_energy_eV_per_atom": -0.642, "structure_is_by_analogy": true}, {"formula": "MnPt3", "space_group": "Pm-3m", "share_of_atoms": 0.091, "formation_energy_eV_per_atom": -0.515, "structure_is_from": "the Materials Project"}], "energy_above_that_mixture_meV_per_atom": 65}, "structure": {"cell": {"a": 13.785, "b": 3.83, "c": 6.047, "beta": 105.26}, "sites": [["Mn", "2a", 0, 0, 0], ["Rh", "4i", 0.0882, 0, 0.4517], ["Rh", "4i", 0.1797, 0, 0.9106], ["Rh", "4i", 0.3658, 0, 0.8217], ["Rh", "4i", 0.4565, 0, 0.2714], ["Pt", "4i", 0.2741, 0, 0.3609]], "relaxed_in": "r²SCAN", "before_relaxation": {"source": "a calculated one from the Alexandria database", "space_group": "C2/m", "cell": {"a": 13.905, "b": 3.854, "c": 6.098, "beta": 105.29}, "sites": [["Mn", "2a", 0, 0, 0], ["Rh", "4i", 0.0884, 0, 0.4499], ["Rh", "4i", 0.1792, 0, 0.9095], ["Rh", "4i", 0.3675, 0, 0.8244], ["Rh", "4i", 0.4567, 0, 0.2696], ["Pt", "4i", 0.274, 0, 0.3613]]}}, "notes_on_the_results": {"notes": ["The magnetic order is undecided, since the lowest states are too close to rank with confidence."]}, "run_times": {"relaxation_and_ground_state": ["The learned potential PET-OMat, first guess at the structure, which DFT may not use (11 atoms): 10 s on 4 vCPUs (Intel Xeon).", "r²SCAN single point (11 atoms, 72 k-points, spin-polarised): 65 s on 4 vCPUs (Intel Xeon).", "r²SCAN relaxation, 4 runs (spin-polarised): from 33 s (11 atoms, 240 k-points, 4 steps) to 79 s (22 atoms, 144 k-points, 4 steps) on 16 vCPUs (Intel Xeon), summing to 3.2 min.", "r²SCAN single point, 14 runs (spin-polarised): from 14 s (11 atoms, 336 k-points, light settings) to 83 s (22 atoms, 320 k-points) on 16 vCPUs (Intel Xeon), summing to 10 min.", "r²SCAN single point with band energies, 2 runs (22 atoms, 320 k-points, bands at 185 k-points, spin-polarised): 3.5 to 4.8 min each on 16 vCPUs (Intel Xeon).", "r²SCAN single point with density of states (22 atoms, 64 k-points, 512-point k-mesh for the density of states, spin-polarised): 2.0 min on 16 vCPUs (Intel Xeon).", "r²SCAN+SOC single point with density of states (22 atoms, 64 k-points, 512-point k-mesh for the density of states): 7.8 min on 16 vCPUs (Intel Xeon).", "Together these used 8.5 vCPU-hours."]}}